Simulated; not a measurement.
{"formula": "FeNi6Pt", "space_group": "P4/mmm", "property": "magnetic ground state among collinear orders", "method": {"name": "r²SCAN", "program": "dft", "known_error": "On metals of V to Ni other than oxides and halides in our tests, it told rightly whether a magnet has a net moment or is an antiferromagnet in 82 of 96, made strong magnets' net moments 14% too large on average, and gave moments to 13 of 22 that have no magnetic order. Its competing phases and elements may have used any of our builds. Put on one zero, their energies agreed within 0.13 meV per atom in nine of ten, but about one magnetic run in fifty ended in another state."}, "notes": ["The moments are spins alone, and a site's is that within a sphere whose radius is about 0.4 of its atom's shortest bond.", "A label such as Ni1 counts that element's sites, in the structure's order.", "The values with spin–orbit coupling rest on a further run, with no atom moved and the spins started along c. All the others leave it out.", "Moments that are too large can reverse the polarisation's sign, as they do in iron.", "r²SCAN puts the magnetic metals Cr, Fe and Co too low in energy beside many of their compounds, so one that has been made can seem unstable, most of all where that element is among its competing phases.", "In our tests r²SCAN made most magnetic metals' net moments too large, a few by over half. A weak moment can be several times too large, and even a large one may not be real."], "caution": "Some of these results are doubtful; see the notes after them.", "structure": {"cell": {"a": 5.075, "c": 3.536}, "sites": [["Fe", "1a", 0, 0, 0], ["Ni", "2f", 0, 0.5, 0], ["Ni", "4k", 0.2429, 0.2429, 0.5], ["Pt", "1c", 0.5, 0.5, 0]], "relaxed_in": "r²SCAN", "starting_structure": "a calculated one from the Alexandria database"}, "values": {"magnetic_order": "ferromagnetic", "kind_of_order_is_decided_in_this_method": true, "net_moment_μB_per_formula_unit": 7.84, "magnetisation_T": 1.0, "site_moments_μB": {"Fe": 3.17, "Ni1": 0.81, "Ni2": 0.83, "Pt": 0.27}, "spin_polarisation_at_fermi_level_percent": -70, "with_spin_orbit": {"sizes_of_spin_moments_μB": {"Fe": 3.17, "Ni": 0.82, "Pt": 0.28}, "net_spin_moment_μB_per_formula_unit": 7.9}, "without_it_on_the_same_k_points": {"sizes_of_spin_moments_μB": {"Fe": 3.17, "Ni": 0.84, "Pt": 0.28}, "net_spin_moment_μB_per_formula_unit": 7.96}, "list_of_orders": [{"order": "parallel spins", "energy_meV_per_magnetic_atom": 0}, {"order": "spins opposed in none of the Fe–Fe pairs at 3.54 Å and 1/4 at 5.07 Å", "energy_meV_per_magnetic_atom": 26}, {"order": "spins opposed in none of the Fe–Fe pairs at 3.54 Å and half at 5.07 Å", "energy_meV_per_magnetic_atom": 48}, {"order": "spins opposed in half of the Fe–Fe pairs at 3.54 Å and none at 5.07 Å", "energy_meV_per_magnetic_atom": 53}, {"order": "spins opposed in all of the Fe–Fe pairs at 3.54 Å and all at 5.07 Å", "energy_meV_per_magnetic_atom": 85}]}, "ground_state": {"method": "r²SCAN", "program": "dft", "energy_above_hull_meV_per_atom": 37}, "notes_on_the_results": {"notes": ["By their coarse meshes of k-points, the list's energies can be several meV off.", "The polarisation is averaged over about 0.1 eV, and is negative since it favours the minority spin.", "This is the lowest state found from 11 collinear starts. The list's distances and energies, per Fe or Ni atom, are from rougher runs with fewer k-points, on the structure relaxed from parallel spins. With the two compared states relaxed and with the full k-points, the best other state of short period (spins opposed in none of the pairs at 3.54 Å and half at 5.07 Å) lies 46 meV per Fe or Ni atom higher. An order that turns over less often, as with two layers up and two down, or unevenly, as with one spin in four, lies closer to parallel spins, at +26 meV per Fe or Ni atom in the rougher runs, but isn't counted as the best other state. The list leaves out further states, from +76 up."]}}